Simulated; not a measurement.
{"formula": "Ba2CuGe2O7", "space_group": "P-42_1m", "property": "altermagnetism and spin splitting", "method": {"name": "r²SCAN", "program": "dft", "known_error": "Its classing of a given order agreed with a second analysis for all 137 antiferromagnets in our tests, and r²SCAN overstated the largest splitting by 40% in the one metal that we set against photoemission (Yang et al., arXiv:2405.12575)."}, "notes": ["A mean splitting is over a k-mesh with points where symmetry allows no splitting, which in our tests made it typically 5% too low, and can hide most of a small one.", "The search can miss an order that alternates from cell to cell, which would be no altermagnet. In our tests on 166 altermagnets that such a search had put below all other sorts of order, a missed one cut that lead by over 25% in a quarter of them, and lay below the altermagnet in two.", "The remaining notes are on the crystal's structure and ground state.", "r²SCAN can choose the wrong magnetic order, or give one to a crystal that really has none."], "caution": "The crystal's structure or ground state is in some doubt; see the notes after the results.", "structure": {"cell": {"a": 8.514, "c": 5.419}, "sites": [["Ba", "4e", 0.1665, 0.6665, 0.4922], ["Cu", "2a", 0, 0, 0], ["Ge", "4e", 0.3616, 0.8616, 0.0227], ["O", "2c", 0, 0.5, 0.8496], ["O", "4e", 0.3667, 0.8667, 0.7046], ["O", "8f", 0.0817, 0.1856, 0.8355]], "relaxed_in": "r²SCAN", "starting_structure": "a calculated one from the Materials Project"}, "values": {"is_altermagnet": true, "largest_spin_moment_within_a_sphere_μB": 0.68, "wave_type": "g", "mean_splitting_in_the_top_1_eV_of_filled_states_eV": 0.005, "mean_splitting_in_the_bottom_1_eV_of_empty_states_eV": 0.0, "largest_splitting_in_those_filled_states_eV": 0.048, "is_clearly_below_other_sorts_of_order": false, "best_other_order_less_best_altermagnet_meV_per_magnetic_atom": 0.0}, "ground_state": {"method": "r²SCAN", "program": "dft", "energy_above_hull_meV_per_atom": 29, "magnetic_order": "antiferromagnetic"}, "notes_on_the_results": {"notes": ["In the calculated order, spins are parallel out to 5.42 Å, and opposed in all of the Cu–Cu pairs at 6.02 Å and in all at 8.10 Å. The real crystal's pattern can be another.", "It is an altermagnet, of g-wave type. No translation or inversion takes one spin's atoms to the other's, but a twofold screw rotation does. So the two spins' bands are split, with a sign that changes across four surfaces through Γ. Of the orders that were searched, the best that isn't an altermagnet lies within 0.5 meV per Cu of it, which is too close to rank. That compares the best order of each sort on the structure and k-points of the search's rougher runs, and so leaves out what each gains by relaxing. Some planes of its magnetic atoms lie 6.0 Å apart, and with the spins reversed in every other period across those it would be no altermagnet. With no atom moved, that order lies 1.4 meV per Cu higher. The energy that is given for the best other order counts that one too.", "The splittings leave out spin–orbit coupling, and are between each band and the same band of the other spin at its k-point. The largest splitting found in the top 1 eV of the filled states is 0.048 eV, between −0.54 and −0.49 eV from the valence top, at a point near k = (0.38, 0.12, 0.12). Bands are paired in order of energy, which understates a splitting where they cross. Here k is in the reciprocal axes of the conventional cell.", "The remaining notes are on the crystal's structure and ground state.", "In rougher runs, whose k-points may differ, another magnetic order has nearly the lowest one's energy, and a gap in r²SCAN that is about 0.3 eV narrower.", "Without a U, the gap in r²SCAN of a compound with moments on an open d shell can be several times too narrow."]}, "run_times": {"this_property": ["r²SCAN single point (24 atoms, 24 k-points, spin-polarised): 59 s on 4 vCPUs (AMD EPYC).", "r²SCAN single point (48 atoms, 12 k-points, spin-polarised): 48 s on 16 vCPUs (AMD EPYC).", "Together these used 17 vCPU-minutes."]}}